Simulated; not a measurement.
{"fragment": "Al(CH3CH(CH2)CH3)3", "formula": "AlC12H27", "covered_by": "acac*, 3 in the cell, or 1.9 a nm²", "abbreviations": {"CH3CH(CH2)CH3": "isobutyl, C4H9", "acac": "acetylacetonate, C5H7O2"}, "face": "RuAl(100)", "about": "Part of a network of reactions for the thermal atomic layer deposition of RuAl on itself. The slab was cut from the crystal at rev-vdW-DF2's lattice (a = 2.993 Å), and is 8.8 Å thick, with its lowest 57% of atoms held and Al outermost. In rev-vdW-DF2 it had the lowest surface energy of 8 endings of 5 low-index faces that aren't polar, each in its smallest cell, at chemical potentials midway between those of the film's equilibria with its two neighbouring solids. In rev-vdW-DF2's tests of this slab with Cl, CO and an adatom, a finer k-mesh than the energies' moved an energy of adsorption by up to 0.02 eV (0.9%), a wider cell (where the site was the same) by 0.02 eV (0.9%), and more held layers by 0.02 eV (1.2%), where the percentages are of those energies' mean size.", "method": "Plane-wave PAW DFT in our DFT code. rev-vdW-DF2 made the structures and vibrations, from starts that learned potentials proposed, and r²SCAN+rVV10, optB88-vdW and RPBE are single points on those structures. optB88-vdW is close kin to rev-vdW-DF2, so their agreement shows little. RPBE has no dispersion, so it binds large fragments too weakly, to the slab and to each other. A star marks what is adsorbed. Energies are electronic, with no zero-point energy unless they say so. PET-MAD ran with D3 dispersion. The slab is Al72Ru54, with its lowest 72 atoms held, in a cell of 1.61 nm² by 32.5 Å, with a dipole correction. Its k-mesh is 2×2 shifted for structures and 3×3 for energies, which are extrapolated from a Gaussian smearing of 0.2 eV. Each energy had a search for lower electronic states. rev-vdW-DF2's also tested for a magnet, and the other methods have spin only where it found one. In a bond or a structure the slab's atoms are marked (s) and the layer's (l), and z is from the slab's highest atom under the layer alone. Atoms count as bonded within 1.22 times the sum of their covalent radii plus 0.1 Å, and hollows of different stacking aren't told apart. Wavenumbers are with the slab held still, so by the reduced mass the stretch of a bond to one of its atoms is too low, by up to about half where that atom is much the lighter. The layer is held still too, so the stretch of a heavy atom's bond to one of its light atoms can be several times too low. The layer's copies are spectators, and whatever the equation names is added to them. Every structure has that same count, which stay whole on the slab but are arranged anew, and its energy is taken against the layer alone, as its own search arranged it, which needn't be the lowest way. What is added can squeeze the spectators into the rest of a small cell, which can cost more than on a wide face at this coverage. Only a metal atom that is added, bare or in a complex, may bond to spectators, and not if one of its ligands is their like. Any other bond to one counts as another species, and so as another step. Whether such a layer would form, or last at a process's temperature, isn't tested here.", "the_layer_alone_in_rev-vdW-DF2": {"copies_by_their_bonds": {"O to 1 Al (×2)": 3}}, "known_errors": ["Against 9 binding energies of H, O and small molecules on Ru, Rh and Ir, derived from measurements, the mean absolute error was 0.33 eV (29% of the mean size) in rev-vdW-DF2, 0.49 (43%) in r²SCAN+rVV10, 0.33 (29%) in optB88-vdW and 0.29 (25%) in RPBE. In rev-vdW-DF2, all of them were too strong. RPBE's error is mostly that of NH₃ and two alkanes, which it binds too weakly or not at all. In rev-vdW-DF2, 7 differences between them of over 0.2 eV (0.61 on average) were 25% off, and 100% had the right sign. So rev-vdW-DF2 missed our pass mark (0.2 eV and 25%, with differences under 50% off and 85% right in sign). Trends between faces are barely tested. No measured case had a halogen, a precursor or a large ligand, or was on Mo or a compound.", "In all 26 whole reactions that were checked against tabulated enthalpies (of metal halides, carbonyls and RuO₄), all four methods put the way from the gaseous precursor to the film too far uphill, by a mean 1.6 to 1.9 eV a molecule (47% to 57% of the mean size). Their spread doesn't show this error, and how it's shared among the steps is unknown.", "That check is of clean faces. Among spectators only two values were checked, water's binding among O on Ru and CO's barrier to burning among O on Rh (with 0.44 of a layer, against the measured 0.5), and the mean absolute error was 0.18 eV (20% of the mean size) in rev-vdW-DF2, 0.33 (37%) in r²SCAN+rVV10, 0.18 (21%) in optB88-vdW and 0.27 (30%) in RPBE. These are too few for a pass.", "A lower arrangement may exist. A fragment that is no step's reactant has seldom had such a start.", "Of 161 random states and tops on covered faces, a search twice as long from another seed found one lower by over 0.1 eV for 29 (18%), by 1.12 eV at most, and only a higher one for 25. It found one for 1 of the 2 that had none.", "In 14 random cases with no spin in the narrower cells, VASP's r²SCAN+rVV10 gave the saddles' heights over their two ends within 0.008 eV of this program's on average (1.0% of their mean size), and 0.04 eV at worst."], "search": "The learned potential PET-MAD relaxed 56 starts, and then 48 changes to the lowest. The starts brought the free molecule down onto the layer or into a hole in it, or took its poses from the clean face, so a lower form may lie behind a barrier. One more had DFT's state on the clean face, held while the spectators settled. Another learned potential relaxed the lowest again. DFT relaxed 5 of the proposed structures.", "reaction": "Al(CH3CH(CH2)CH3)3(g) → Al(CH3CH(CH2)CH3)3*", "its_energy_eV": {"covered": {"rev-vdW-DF2": -1.86, "r²SCAN+rVV10": -1.74, "optB88-vdW": -2.23, "RPBE": 1.89, "range": "4.12 eV, 213% of their mean size (0.49 eV without RPBE)", "signs": "differ, but only by RPBE's"}, "clean": {"rev-vdW-DF2": -1.69, "r²SCAN+rVV10": -1.83, "optB88-vdW": -1.78, "RPBE": 0.21}}, "rise_from_the_clean_face_eV": {"rev-vdW-DF2": -0.17, "r²SCAN+rVV10": 0.08, "optB88-vdW": -0.45, "RPBE": 1.68, "range": "2.13 eV, 358% of their mean size (0.53 eV without RPBE)", "signs": "differ"}, "in_rev-vdW-DF2": {"bonded": "C to 1 Al; Al to a spectator's O", "bonded_on_the_clean_face": "Al to 4 Al and 1 Ru; C to 1 Al (×2); H to 1 Al", "bonds_to_the_slab_Å": {"C15–Al(s)": [2.53]}, "own_bonds_Å": {"Al1–C2": 1.99, "C2–C5": 1.52, "C5–C7": 1.53, "C5–C11": 1.53, "Al1–C15": 2.09, "C15–C18": 1.54, "C18–C20": 1.53, "C18–C24": 1.53, "Al1–C28": 2.03, "C28–C31": 1.53, "C31–C33": 1.53, "C31–C37": 1.53}, "bader_charge_e": -0.09, "bader_charges_e": {"Al1": 2.31, "C2": -0.61, "C5": 0.07, "C7": 0.01, "C11": 0.01, "C15": -0.68, "C18": 0.08, "C20": 0.02, "C24": 0.02, "C28": -0.64, "C31": 0.1, "C33": 0.02, "C37": 0.01}, "work_function_eV": {"the_layer_alone": 2.74, "with_it": 3.89}, "wavenumbers_cm-1": "50 59 63 74 83 92 102 109 114 129 140 144 149 161 181 193 207 244 259 262 280 290 297 302 335 354 365 369 377 393 427 439 484 513 558 588 621 660 763 771 798 822 838 891 896 904 938 943 946 947 960 963 979 1015 1030 1039 1056 1102 1139 1154 1159 1167 1170 1179 1187 1219 1251 1292 1294 1299 1304 1331 1337 1342 1343 1357 1358 1360 1390 1399 1405 1421 1426 1432 1436 1438 1443 1445 1447 1448 1450 1453 1465 2588 2734 2808 2850 2877 2889 2892 2894 2900 2908 2917 2921 2925 2927 2933 2957 2974 2980 2981 2987 2994 3000 3001 3007 3020 3024 3038", "to_the_nearest_spectators_Å": ["Al1–O(l) 1.94", "H39–H(l) 2.33", "H14–O(l) 2.34"], "structure_Å": "Al1 0.00 0.00 3.40; C2 1.48 1.10 4.16; H3 1.03 1.81 4.87; H4 2.06 0.40 4.79; C5 2.42 1.84 3.22; H6 2.37 1.38 2.19; C7 1.98 3.30 3.06; H8 0.93 3.35 2.74; H9 2.06 3.82 4.03; H10 2.59 3.84 2.32; C11 3.89 1.73 3.65; H12 4.07 2.36 4.53; H13 4.13 0.70 3.94; H14 4.57 2.03 2.84; C15 -1.35 1.22 2.38; H16 -1.72 0.48 1.65; H17 -0.60 1.91 1.92; C18 -2.50 1.97 3.06; H19 -2.96 2.68 2.32; C20 -3.61 1.00 3.47; H21 -3.23 0.23 4.15; H22 -4.44 1.52 3.97; H23 -4.03 0.49 2.58; C24 -2.03 2.84 4.23; H25 -2.86 3.41 4.66; H26 -1.59 2.22 5.03; H27 -1.25 3.56 3.91; C28 -0.71 -0.77 5.14; H29 0.12 -0.46 5.80; H30 -1.50 -0.02 5.35; C31 -1.21 -2.13 5.65; H32 -1.50 -2.00 6.71; C33 -0.07 -3.15 5.64; H34 0.34 -3.27 4.63; H35 -0.40 -4.14 6.00; H36 0.75 -2.82 6.29; C37 -2.46 -2.61 4.91; H38 -3.30 -1.92 5.07; H39 -2.28 -2.67 3.83; H40 -2.78 -3.60 5.27; Al(s) -1.51 1.81 -0.08; O(l) 0.79 -0.82 1.83; H(l) -4.15 -3.60 2.79; O(l) 5.00 4.05 1.75"}, "notes": ["Al(CH3CH(CH2)CH3)3* is bound differently on the clean face (Al to 4 Al and 1 Ru; C to 1 Al (×2); H to 1 Al), so the two faces' values are of unlike states."], "run_times": ["a search for a fragment's layers with the learned potential PET-MAD (266 atoms): 10,473 s on 16 vCPUs (AMD EPYC).", "anneals by molecular dynamics, and relaxations with a learned potential, and not DFT (168 atoms): 122 s on one shared H100.", "relaxations with a learned potential, and not DFT, 2 runs (168 to 208 atoms): 2 to 4 s each on one shared H100.", "rev-vdW-DF2 relaxation of a slab in our DFT code, 9 runs (168 to 208 atoms): 309 to 2,788 s each on 16 vCPUs (AMD EPYC, Intel Xeon).", "rev-vdW-DF2 single point on a slab in our DFT code, with a search for lower electronic states, 2 runs (168 atoms): 74 to 954 s each on 16 vCPUs (AMD EPYC).", "a search for a fragment's poses with the learned potential PET-MAD (166 atoms): 1,411 s on 16 vCPUs (AMD EPYC).", "a search for a fragment's poses among spectators with the learned potential PET-MAD (208 atoms): 2,305 s on 16 vCPUs (Intel Xeon).", "a search for spectators' places around a held fragment with the learned potential PET-MAD (208 atoms): 721 s on 16 vCPUs (Intel Xeon).", "a run of our DFT code that needed more memory (168 atoms): 1,205 s on 16 vCPUs (Intel Xeon).", "rev-vdW-DF2 single point on a slab in our DFT code, with a search for lower electronic states, 2 runs (168 to 208 atoms): 292 to 302 s each on 32 vCPUs (AMD EPYC).", "r²SCAN+rVV10 single point on a slab in our DFT code, with a search for lower electronic states (168 atoms): 449 s on 16 vCPUs (Intel Xeon).", "optB88-vdW single point on a slab in our DFT code, with a search for lower electronic states (168 atoms): 108 s on 16 vCPUs (AMD EPYC).", "RPBE single point on a slab in our DFT code, with a search for lower electronic states (168 atoms): 129 s on 16 vCPUs (Intel Xeon).", "rev-vdW-DF2 force constants of an adsorbate by finite differences in our DFT code, 7 runs (208 atoms): 1,004 to 2,845 s each on 16 vCPUs (AMD EPYC, Intel Xeon).", "r²SCAN+rVV10 single point on a slab in our DFT code, with a search for lower electronic states (208 atoms): 245 s on 32 vCPUs (AMD EPYC).", "optB88-vdW single point on a slab in our DFT code, with a search for lower electronic states (208 atoms): 87 s on 32 vCPUs (AMD EPYC).", "RPBE single point on a slab in our DFT code, with a search for lower electronic states (208 atoms): 61 s on 32 vCPUs (AMD EPYC)."]}